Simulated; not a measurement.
{"formula": "CsRb2ZnF6", "space_group": "P2_1/c", "property": "orbital make-up of the electronic states", "method": {"name": "r²SCAN, with Löwdin's projections of the states", "program": "our DFT code", "known_error": "In our tests on 61 crystals, our DFT code and VASP agreed within 0.05 eV on a centre and 1 point on a share nine times in ten, but another choice of orbitals often changes a share by 10 to 60% of itself, and typically moves a centre by 0.1 eV, or by 0.3 for an early metal's d and 0.7 for a metal's p."}, "notes": ["Our DFT code projects the states on free atoms' orbitals, made orthogonal by Löwdin's method, and our own script averages over energy, so counts and shares are approximate.", "A shell's centre is the mean energy of the middle 80% of its filled states, over all its element's atoms, and its marks are the means around their 10% and 90% points. Its count includes its share of the bonds, so a formally empty shell has one too.", "What a shell has below the lowest energy that is counted, as in the 2s bands of N, O and F, is left out, so its count can be short.", "In our tests against measurement (in arXiv:1505.05245 and arXiv:2007.11150), r²SCAN put the d states of Zn and Cd 1.6 to 3.2 eV too high.", "Energies are from the Fermi level, and states are counted down to −12 eV, or −17 for Cs 5p, Rb 4p and Zn 3d. A shell may have gaps between its marks, so its centre is a mean and needn't be a level. Weight in a distant band can pull a mark far out, and the centre too.", "Densities of states are of both spins, and are converged to about 5%, except beside narrow peaks and in dips. Those at the Fermi level are averaged over about 0.1 eV, so beside a steep edge they take in its tail.", "The empty d shells of Cs and Rb aren't projected on, though those of Ca, Sr and Ba are. So the other atoms' figures take in part of that weight, and can read up to about a fifth higher than they would beside one of those three.", "The rest of the states lies in shells that aren't named, such as most elements' outer s, or in no orbital, as between the atoms. Most metals' empty p shells aren't projected on, so their neighbours' counts and shares take in part of that weight.", "These states are calculated without spin–orbit coupling, which would split Cs 5p and Rb 4p.", "The remaining notes are on the crystal's structure and ground state.", "Without a U, r²SCAN can turn an insulating oxide or halide with moments into a metal.", "r²SCAN can give a metal moments that are too large, or that the real one lacks, and can choose the wrong order."], "caution": "The crystal's structure or ground state is in some doubt; see the notes after the results.", "values": {"filled_shells": {"Cs 5p": {"electrons_per_atom": 5.9, "centre_eV": -5.51, "lower_mark_eV": -5.9, "upper_mark_eV": -3.6}, "Rb 4p": {"electrons_per_atom": 6.0, "centre_eV": -7.94, "lower_mark_eV": -8.0, "upper_mark_eV": -7.8}, "Zn 3d": {"electrons_per_atom": 9.7, "centre_eV": -4.53, "lower_mark_eV": -5.4, "upper_mark_eV": -1.9}, "F 2p": {"electrons_per_atom": 5.7, "centre_eV": -1.73, "lower_mark_eV": -4.0, "upper_mark_eV": -0.8}}, "states_at_the_fermi_level_per_eV_per_atom": 0.67, "mean_states_per_eV_per_atom_in_ranges_from_the_fermi_level": {"−1.5 to 0 eV": 1.14, "−0.3 to 0 eV": 0.33, "0 to 0.3 eV": 0.34, "0 to 1.5 eV": 0.067}, "shares_at_the_fermi_level_percent": {"F 2p": 72, "Zn 3d": 24, "the rest": 3}, "states_at_the_fermi_level_per_eV_per_atom_of_its_element": {"Zn 3d": 1.61, "F 2p": 0.81}}, "structure": {"cell": {"a": 6.399, "b": 6.705, "c": 11.073, "beta": 124.98}, "sites": [["Cs", "2a", 0, 0, 0], ["Rb", "4e", 0.2641, 0.045, 0.7476], ["Zn", "2d", 0.5, 0, 0.5], ["F", "4e", 0.2055, 0.0559, 0.3038], ["F", "4e", 0.2951, 0.6651, 0.0358], ["F", "4e", 0.4142, 0.237, 0.5738]], "relaxed_in": "r²SCAN", "starting_structure": "a calculated one from the Alexandria database"}, "ground_state": {"method": "r²SCAN", "program": "our DFT code", "energy_above_hull_meV_per_atom": 39, "magnetic_order": "ferromagnetic", "kind_of_order_is_decided_in_this_method": false}, "notes_on_the_results": {"notes": ["Within 1.5 eV of the Fermi level the density of states, per eV and atom and averaged over about 0.1 eV, is highest (2.38) at the lower end of that range. Within 1.5 eV of the Fermi level it is lowest (0.000) at the upper end of that range.", "The remaining notes are on the crystal's structure and ground state.", "The magnetic order is undecided, since the lowest states are too close to rank with confidence."]}, "run_times": {"this_property": ["Our DFT code, r²SCAN single point with density of states (20 atoms, 144 k-points, 880-point k-mesh for the density of states, spin-polarised): 3.2 min on 16 vCPUs (Intel Xeon)."]}}